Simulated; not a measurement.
{"formula": "Ba2Pd3Cu", "space_group": "R-3m", "property": "relaxed structure and formation energy", "method": {"name": "r²SCAN", "program": "dft", "known_error": "On alloys and other crystals with few anions or none in our tests, it missed measured formation enthalpies by 0.05 eV per atom and volumes by 1.5% on average. Its competing phases and elements may have used any of our builds. Put on one zero, their energies agreed within 0.13 meV per atom in nine of ten, but about one magnetic run in fifty ended in another state."}, "notes": ["A learned potential took the relaxation's first steps, and DFT finished it. No distortion of lower symmetry was looked for, except any that an order of spins or orbitals brings, so the crystal may be unstable against one.", "The hull is built from a list of measured and predicted phases of these elements, in the same method. Most of those were relaxed by a learned potential and then loosely by DFT, which in a few left the potential's cell as it was.", "In our tests the cohesive energies of 22 transition metals missed by 0.4 eV per atom on average, and a compound carries its elements' errors in proportion.", "The states at the Fermi level are averaged over about 0.1 eV.", "The formation energy is relative to bcc Ba, fcc Pd (ferromagnetic in r²SCAN, unlike the real metal; the moments lower that metal by about 10 meV per Pd atom) and fcc Cu.", "Our list of phases has no other structure of this formula, so none was compared."], "values": {"formation_energy_eV_per_atom": -0.47, "energy_above_hull_meV_per_atom": 52, "cohesive_energy_eV_per_atom": 3.85, "band_gap_eV": 0.0, "states_at_fermi_level_per_eV_per_atom": 0.5, "unenhanced_sommerfeld_coefficient_mJ_per_K2_per_mol_of_atoms": 1.18, "density_g_per_cm3": 8.59, "volume_Å3_per_atom": 21.19, "magnetic_order": "none", "dimensions_of_bonding": 3, "is_polar": false, "nearest_neighbours_Å": {"Pd–Cu": 2.75, "Ba–Pd": 3.17}, "neighbours": {"Ba": "9 Pd (3 at 3.17 and 6 at 3.35 Å), 4 Ba (1 at 3.37 and 3 at 3.49 Å) and 3 Cu at 3.38 Å", "Pd": "2 Cu at 2.75 Å, 4 Pd at 2.89 Å and 6 Ba (2 at 3.17 and 4 at 3.35 Å) [icosahedron]", "Cu": "6 Pd at 2.75 Å and 6 Ba at 3.38 Å [icosahedron]"}, "lowest_mixture_of_other_formulas": [{"formula": "Ba2Pd3", "space_group": "Cmce", "share_of_atoms": 0.833, "formation_energy_eV_per_atom": -0.626, "structure_is_from": "OQMD"}, {"formula": "Cu", "share_of_atoms": 0.167}], "energy_above_that_mixture_meV_per_atom": 52}, "structure": {"cell": {"a": 5.789, "c": 13.141}, "sites": [["Ba", "6c", 0, 0, 0.3718], ["Pd", "9d", 0.5, 0, 0.5], ["Cu", "3a", 0, 0, 0]], "relaxed_in": "r²SCAN", "before_relaxation": {"source": "a guess, made by putting other elements into a known structure and scaling its cell", "space_group": "R-3m", "cell": {"a": 5.854, "c": 13.264}, "sites": [["Ba", "6c", 0, 0, 0.3728], ["Pd", "9d", 0.5, 0, 0.5], ["Cu", "3a", 0, 0, 0]]}}, "notes_on_the_results": {"notes": ["No lower state came from starting with parallel or opposed spins."]}, "run_times": {"relaxation_and_ground_state": ["The learned potential PET-MAD, first guess at the structure, which DFT may not use (6 atoms): 14 s on 4 vCPUs (AMD EPYC).", "r²SCAN single point, 10 runs: from 6 s (6 atoms, 7×7×7 k-mesh, light settings) to 18 s (12 atoms, 200 k-points, spin-polarised, light settings) on 4 vCPUs (AMD EPYC), summing to 1.9 min.", "r²SCAN single point, 2 runs (12 atoms, 200 k-points, spin-polarised, light settings): 13 to 17 s each on 16 vCPUs (AMD EPYC).", "r²SCAN relaxation (6 atoms, 7×7×7 k-mesh, 4 steps): 14 s on 4 vCPUs (AMD EPYC).", "r²SCAN single point with band energies (6 atoms, 7×7×7 k-mesh, bands at 189 k-points): 22 s on 4 vCPUs (AMD EPYC).", "Together these used 19 vCPU-minutes."]}}